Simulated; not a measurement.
{"formula": "Ca2CoZnC", "space_group": "P4/mmm", "property": "relaxed structure and formation energy", "method": {"name": "r²SCAN", "program": "dft", "known_error": "On magnetic metals in our tests, it missed measured formation enthalpies by 0.08 eV per atom and volumes by 2% on average. Its competing phases and elements may have used any of our builds. Put on one zero, their energies agreed within 0.13 meV per atom in nine of ten, but about one magnetic run in fifty ended in another state."}, "notes": ["A learned potential took the relaxation's first steps, and DFT finished it. No distortion of lower symmetry was looked for, except any that an order of spins or orbitals brings, so the crystal may be unstable against one.", "The hull is built from a list of measured and predicted phases of these elements, in the same method. Most of those were relaxed by a learned potential and then loosely by DFT, which in a few left the potential's cell as it was.", "In our tests the cohesive energies of 22 transition metals missed by 0.4 eV per atom on average, and a compound carries its elements' errors in proportion.", "The states at the Fermi level are averaged over about 0.1 eV.", "Our list of phases has no other structure of this formula, so none was compared.", "r²SCAN puts the magnetic metals Cr, Fe and Co too low in energy beside many of their compounds, so one that has been made can seem unstable, most of all where that element is among its competing phases. In our tests, the formation energies of CoSb, Co₂P, Zr₂Co, HfCo₂, FeGe, FeSi and Cr₃Si lay about 0.1 to 0.2 eV per atom above measured ones, but those of Pt's alloys with Cr or Fe (CrPt₃, FePt, FePt₃ and Fe₃Pt) lay about as far below.", "r²SCAN can give a metal moments that are too large, or that the real one lacks, and can choose the wrong order."], "values": {"formation_energy_eV_per_atom": -0.073, "energy_above_hull_meV_per_atom": 122, "cohesive_energy_eV_per_atom": 3.67, "band_gap_eV": 0.0, "states_at_fermi_level_per_eV_per_atom": 0.46, "unenhanced_sommerfeld_coefficient_mJ_per_K2_per_mol_of_atoms": 1.09, "density_g_per_cm3": 3.82, "volume_Å3_per_atom": 18.82, "magnetic_order": "antiferromagnetic", "kind_of_order_is_decided_in_this_method": true, "net_moment_μB_per_formula_unit": 0.0, "dimensions_of_bonding": 3, "is_polar": false, "nearest_neighbours_Å": {"Co–C": 1.81, "Ca–C": 2.55, "Ca–Zn": 3.13}, "neighbours": {"Ca": "2 C at 2.55 Å (180° apart), 4 Co at 3.13 Å and 4 Zn at 3.13 Å", "Co": "2 C at 1.81 Å (180° apart) and 8 Ca at 3.13 Å", "Zn": "8 Ca at 3.13 Å [cube]", "C": "2 Co at 1.81 Å (180° apart) and 4 Ca at 2.55 Å [CCo₂Ca₄ octahedron]"}, "shortest_distances_of_other_pairs_Å": {"Ca–Ca": 3.61, "Co–Zn": 3.61, "Co–Co": 3.62, "Zn–Zn": 3.62}, "lowest_mixture_of_other_formulas": [{"formula": "Ca2C3", "space_group": "C2/m", "share_of_atoms": 0.333, "formation_energy_eV_per_atom": -0.28, "structure_is_from": "our own calculations"}, {"formula": "Ca5Zn3", "space_group": "I4/mcm", "share_of_atoms": 0.267, "formation_energy_eV_per_atom": -0.191, "structure_is_from": "the Materials Project"}, {"formula": "CaZn", "space_group": "Pnma", "share_of_atoms": 0.2, "formation_energy_eV_per_atom": -0.252, "structure_is_by_analogy": true}, {"formula": "Co", "share_of_atoms": 0.2}], "energy_above_that_mixture_meV_per_atom": 122}, "structure": {"cell": {"a": 5.1, "c": 3.618}, "sites": [["Ca", "2e", 0, 0.5, 0.5], ["Co", "1a", 0, 0, 0], ["Zn", "1c", 0.5, 0.5, 0], ["C", "1b", 0, 0, 0.5]], "relaxed_in": "r²SCAN", "before_relaxation": {"source": "a calculated one from the Alexandria database", "space_group": "P4/mmm", "cell": {"a": 5.123, "c": 3.623}, "sites": [["Ca", "2e", 0, 0.5, 0.5], ["Co", "1a", 0, 0, 0], ["Zn", "1c", 0.5, 0.5, 0], ["C", "1b", 0, 0, 0.5]]}}, "notes_on_the_results": {"notes": ["The formation energy is relative to fcc Ca, ferromagnetic fcc Co (lower in r²SCAN than its usual form), hcp Zn and graphite."]}, "run_times": {"relaxation_and_ground_state": ["The learned potential PET-OMat, first guess at the structure, which DFT may not use (5 atoms): 9 s on 4 vCPUs (AMD EPYC).", "r²SCAN single point, 12 runs: from 5 s (5 atoms, 360 k-points, light settings) to 18 s (10 atoms, 180 k-points, spin-polarised, light settings) on 4 vCPUs, summing to 2.2 min.", "r²SCAN single point, 2 runs (spin-polarised): 11 s (10 atoms, 480 k-points) and 19 s (20 atoms, 96 k-points, light settings) on 16 vCPUs (Intel Xeon).", "r²SCAN relaxation, 2 runs (5 atoms, 384 k-points, 5 steps): 15 to 16 s each on 4 vCPUs (Intel Xeon).", "r²SCAN relaxation (10 atoms, 216 k-points, spin-polarised, 5 steps): 22 s on 16 vCPUs (Intel Xeon).", "r²SCAN single point with band energies (10 atoms, 480 k-points, bands at 222 k-points, spin-polarised): 22 s on 16 vCPUs (Intel Xeon).", "Together these used 31 vCPU-minutes."]}}